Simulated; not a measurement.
{"formula": "Ga2O3", "space_group": "R-3c", "property": "a dopant's or impurity's charge states, levels and formation energy", "of": {"defect": "As on Ga's site"}, "series": ["Guests on Ga's site in Ga2O3 (R-3c)", "As on Ga's site in different crystals"], "results": {"r²SCAN": {"method": {"name": "r²SCAN supercell at one k-point, searched from several starting structures in PBEsol, corrected for its size, and set against HSE06's band edges, with the energies of the states that are stable or nearly so from a larger supercell of 190 atoms", "program": "VASP 6.6.1 for the supercells and the alignment of the band edges, and our DFT code for the host's permittivities, gap in HSE06 and competing phases, with our own scripts for the search, the relaxations and the size correction", "known_error": "As it's run here, against 16 measured levels of s and p elements on a site (12 in Si or Ge), this method was 0.09 eV off on average, or 7% of the gap (34% at worst), where guessing mid-gap is 31% off. That passed our mark. It gave no value for 2 more. The tests of the method as it's run here weren't blind: the calculation, and our rules for which values count, were refined after results on those cases had been seen, though nothing was fitted to them. Formation energies were checked only for 8 interstitial 3d metals in Si, and were 0.43 eV (16%) from measured ones on average, and mostly too low.", "formation_energies": "They are VASP's, all raised by 0.01 eV, which is our DFT code's difference from it on single points at a charge of +2, each with its own elements. That is because VASP's PAW files here are lighter."}, "values": {"host_band_gap_in_HSE06_eV": 4.64, "stable_charges": [2, 0], "further_charges_may_be_stable": true, "transition_levels": [{"charges": "+2/0", "above_valence_band_eV": 3.44, "below_conduction_band_eV": 1.2}], "formation_energy_with_fermi_level_at_valence_band_top_eV": {"+2": -4.7, "+1": -0.96, "0": 2.18}, "formation_energy_with_fermi_level_in_mid_gap_eV": -0.06, "growth_for_these_energies": {"favours_the_defect": "most", "chemical_potentials_from_elements_at_0_K_eV": {"As": -0.86, "Ga": -2.88}, "in_equilibrium_with": ["solid As₂O₃ from the Materials Project"]}, "capture_of_a_carrier": {"charge_before": 0, "captures": "hole", "zero_phonon_line_eV": 3.14, "relaxation_energy_eV": 1.12, "mean_phonon_energy_meV": 65, "huang_rhys_factor": 17.2, "classical_barrier_to_nonradiative_capture_eV": 0.9, "emission_peak_if_radiative_eV": 2.01, "emission_width_at_300_K_eV": 0.69}}, "bader_charges": {"method": "Bader's partition of r²SCAN's density in our DFT code, on VASP's structures and spins, in units of e. They are usually much smaller than formal charges.", "by_the_cell's_charge": {"+2": {"guest": 2.84, "atom_that_it_replaces": 2.01, "nearest_neighbours": [{"element": "O", "count": 6, "mean_charge": -1.28, "in_the_perfect_crystal": -1.34}]}, "0": {"guest": 1.76, "atom_that_it_replaces": 2.01, "nearest_neighbours": [{"element": "O", "count": 6, "mean_charge": -1.3, "in_the_perfect_crystal": -1.34}]}}}, "second_code": {"method": "Our DFT code repeated the stable states in r²SCAN as single points on VASP's structures and spins, with its own PAW files and its own energies of the elements. It then searched each for a lower electronic state, with the spin free and the atoms held. The structures, the band edges, any change in a larger supercell and any hydrogen-like estimate are taken from the first calculation, so those aren't checked.", "levels_above_valence_band": {"(+2/0)": {"VASP_eV": 3.44, "dft_eV": 3.46, "difference_as_percent_of_the_gap": 0.5}}, "formation_energy_from_the_elements_in_mid_gap": {"VASP_eV": 1.95, "dft_eV": 1.96, "difference_as_percent": 0.7}, "search_by_charge": {"+2": "It found no state more than 0.05 eV lower.", "0": "It found no state more than 0.05 eV lower."}}, "g0w0": {"method": "Our DFT code ran G₀W₀ from r²SCAN, without spin–orbit coupling, on the host's own cell, with a k-mesh of 3×3×3, and on the defect's closed shells, with the supercell's 80 sites and one k-point. A closed shell's quasiparticle gives the level with the atoms held, and our own code corrects that for the cell's size, taking its charge as a point. VASP's energy of the relaxation that follows is added where an electron leaves, and subtracted where one arrives. A level that takes several electrons at once is the mean of its steps. These levels weren't converged in the cell's size or checked against measurements, and a d or f level can depend strongly on the functional from which G₀W₀ starts.", "host's_gap_eV": 5.32, "levels": {"(+2/0)": {"r²SCAN's_level_as_percent_of_HSE06's_gap": 74, "G₀W₀'s_level_above_its_valence_band_eV": 3.8, "as_percent_of_its_gap": 71, "steps": [{"from_charge": 2, "to_charge": 1, "G₀W₀'s_level_with_the_atoms_held_eV": 5.44, "r²SCAN's_relaxation_energy_eV": 1.16, "change_in_a_larger_supercell_eV": -0.01}, {"from_charge": 0, "to_charge": 1, "G₀W₀'s_level_with_the_atoms_held_eV": 2.22, "r²SCAN's_relaxation_energy_eV": 1.12, "change_in_a_larger_supercell_eV": -0.02}]}}}}, "HSE06": {"method": {"name": "HSE06 supercell at one k-point, with the atoms relaxed from where r²SCAN left them after a search in PBEsol, and corrected for its size, with r²SCAN's changes of energy in a larger supercell of 190 atoms", "program": "Our DFT code, after the semilocal runs in VASP 6.6.1, with our own scripts for the search, the relaxations and the size correction", "known_error": "As it's run here, against 18 measured levels of s and p elements on a site (13 in Si or Ge), this method was 0.08 eV off on average, or 9% of the gap (36% at worst), and mostly too high, where guessing mid-gap is 32% off. That passed our mark. The tests of the method as it's run here weren't blind: the calculation, and our rules for which values count, were refined after results on those cases had been seen, though nothing was fitted to them."}, "values": {"host_band_gap_eV": 4.64, "stable_charges": [2, 0], "further_charges_may_be_stable": true, "transition_levels": [{"charges": "+2/0", "above_valence_band_eV": 3.5, "below_conduction_band_eV": 1.14}]}}, "DD-RSH-CAM": {"method": {"name": "DD-RSH-CAM supercell at one k-point, with the atoms relaxed from where r²SCAN left them after a search in PBEsol, and corrected for its size, with r²SCAN's changes of energy in a larger supercell of 190 atoms", "program": "Our DFT code, after the semilocal runs in VASP 6.6.1, with our own scripts for the search, the relaxations and the size correction", "known_error": "As it's run here, against 16 measured levels of s and p elements on a site (13 in Si or Ge), this method was 0.10 eV off on average, or 10% of the gap (42% at worst), and mostly too high, where guessing mid-gap is 31% off. That passed our mark. It gave no value for 2 more. The tests of the method as it's run here weren't blind: the calculation, and our rules for which values count, were refined after results on those cases had been seen, though nothing was fitted to them."}, "values": {"host_band_gap_eV": 5.89, "stable_charges": [2, 0], "further_charges_may_be_stable": true, "transition_levels": [{"charges": "+2/0", "above_valence_band_eV": 4.56, "below_conduction_band_eV": 1.34}]}}}, "agreement": "The functionals r²SCAN, HSE06 and DD-RSH-CAM agree that this defect can turn positive (a donor level), and that it is stable at a charge of +2 and 0. A level counts here however deep it is, and needn't dope the crystal. Further charges may be stable in each. The one level that can be compared is (+2/0): r²SCAN, HSE06 and DD-RSH-CAM put it 74%, 75% and 77% of the way up their gaps, and differ by 3% of the gap. These results aren't independent: the hybrids start from r²SCAN's structures and spins, or from each other's, and try no other charge, and r²SCAN takes HSE06's band edges.", "formation_energy_from_the_elements_in_mid_gap": {"about": "The guest comes from its element at 0 K, and any atom that it replaces returns to its own, so no compound limits their chemical potentials. The Fermi level is in the middle of HSE06's gap, and each method has its own lowest charge there. The elements have r²SCAN's structures and magnetic orders in each method, but for weak moments and moves worth under 0.05 eV, and any change that r²SCAN found in a larger supercell is added in each. Unless it's noted otherwise, the r²SCAN and rev-vdW-DF2 values are VASP's, shifted by our DFT code's difference from it on single points in r²SCAN. The HSE06 value comes from the same code and supercells as its levels, with no dispersion forces. The rev-vdW-DF2 value comes from single points in VASP on r²SCAN's structures and spins, at each charge within 0.5 eV of the lowest in r²SCAN. HSE06's and rev-vdW-DF2's formation energies haven't been checked against measurements.", "r²SCAN": {"program": "VASP, shifted towards our DFT code", "charge": 2, "energy_eV": 1.96}, "HSE06": {"program": "our DFT code", "charge": 2, "energy_eV": 1.8, "by_charge_with_fermi_level_at_valence_band_top_eV": {"+2": -2.83, "0": 4.17}}, "rev-vdW-DF2": {"program": "VASP, shifted towards our DFT code", "charge": 2, "energy_eV": 1.72}, "agreement": {"on_the_sign": "they agree", "spread_eV": 0.24, "spread_as_percent_of_the_mean_size": 13}}, "explaining_quantities": {"about": "These are for the first supercell, and the charges that came out stable, except those whose energy is only an estimate. Each functional relaxes from the last one's structure, and stops once it's predicted to gain under 8 meV more (16 in r²SCAN, after its first step), so distances may be a few hundredths of an Å off its own minimum, or still the last one's. One k-point can split bonds that should be equal, by as much as 6% for a soft centre in a narrow gap, and so a splitting of that size doesn't show a real distortion. A guest's move off its site may be false too. Orbitals are Kohn–Sham ones at the supercell's one k-point, which misses the band edges, and count from that functional's own valence-band top with no correction for the cell's charge, so they aren't transition levels. The nearest atoms needn't all be bonded.", "host_band_edges_on_r²SCAN's_structure_with_the_mean_potentials_aligned": {"r²SCAN": {"valence_band_top_eV": 0.0, "conduction_band_bottom_eV": 3.54}, "HSE06": {"valence_band_top_eV": -0.8, "conduction_band_bottom_eV": 3.83}}, "host_static_permittivity_in_r²SCAN_principal_values": [12.3, 12.3, 18.1], "r²SCAN": {"moments_and_shares": "within VASP's atomic spheres", "nearest_atoms_of_the_replaced_atom_Å": {"O": [1.93, 1.93, 1.93, 2.07, 2.07, 2.07]}, "by_charge": {"+2": {"nearest_atoms_Å": {"O": [1.81, 1.82, 1.81, 1.91, 1.92, 1.92]}, "guest_off_its_site_Å": 0.13, "largest_move_of_a_host_atom_Å": 0.18, "the_cell's_moment_μB": 0, "highest_filled_orbital": {"eV": -0.17, "percent_on_the_guest": 0}, "lowest_empty_orbital": {"eV": 4.06, "percent_on_the_guest": 20}}, "0": {"nearest_atoms_Å": {"O": [2.05, 2.05, 2.05, 2.17, 2.18, 2.18]}, "guest_off_its_site_Å": 0.04, "largest_move_of_a_host_atom_Å": 0.14, "the_cell's_moment_μB": 0, "highest_filled_orbital": {"eV": 1.98, "percent_on_the_guest": 24}, "lowest_empty_orbital": {"eV": 4.83, "percent_on_the_guest": 2}}}}, "HSE06": {"moments_and_shares": "Hirshfeld's and Voronoi's, in our DFT code", "nearest_atoms_of_the_replaced_atom_Å": {"O": [1.93, 1.93, 1.93, 2.07, 2.07, 2.07]}, "by_charge": {"+2": {"nearest_atoms_Å": {"O": [1.8, 1.8, 1.8, 1.91, 1.91, 1.91]}, "guest_off_its_site_Å": 0.13, "largest_move_of_a_host_atom_Å": 0.19, "the_cell's_moment_μB": 0, "highest_filled_orbital": {"eV": -0.19, "percent_on_the_guest": 0}, "lowest_empty_orbital": {"eV": 5.33, "percent_on_the_guest": 12}}, "0": {"nearest_atoms_Å": {"O": [2.04, 2.04, 2.04, 2.16, 2.17, 2.17]}, "guest_off_its_site_Å": 0.03, "largest_move_of_a_host_atom_Å": 0.13, "the_cell's_moment_μB": 0, "highest_filled_orbital": {"eV": 2.31, "percent_on_the_guest": 23}, "lowest_empty_orbital": {"eV": 5.95, "percent_on_the_guest": 1}}}}, "DD-RSH-CAM": {"moments_and_shares": "Hirshfeld's and Voronoi's, in our DFT code", "nearest_atoms_of_the_replaced_atom_Å": {"O": [1.93, 1.93, 1.93, 2.07, 2.07, 2.07]}, "by_charge": {"+2": {"nearest_atoms_Å": {"O": [1.79, 1.79, 1.79, 1.89, 1.89, 1.89]}, "guest_off_its_site_Å": 0.14, "largest_move_of_a_host_atom_Å": 0.21, "the_cell's_moment_μB": 0, "highest_filled_orbital": {"eV": -0.19, "percent_on_the_guest": 0}, "lowest_empty_orbital": {"eV": 6.79, "percent_on_the_guest": 7}}, "0": {"nearest_atoms_Å": {"O": [2.04, 2.04, 2.05, 2.16, 2.17, 2.17]}, "guest_off_its_site_Å": 0.04, "largest_move_of_a_host_atom_Å": 0.14, "the_cell's_moment_μB": 0, "highest_filled_orbital": {"eV": 2.64, "percent_on_the_guest": 25}, "lowest_empty_orbital": {"eV": 7.27, "percent_on_the_guest": 2}}}}}, "structure": {"host": {"relaxed_in": "r²SCAN", "relaxed_by": "our DFT code", "cell": {"a": 4.986, "c": 13.444}, "sites": [["Ga", "12c", 0, 0, 0.1446], ["O", "18e", 0.3036, 0, 0.25]], "starting_structure": "a measured one from the Crystallography Open Database"}, "defect_in_r²SCAN": {"supercell_vectors_Å": [[-4.986, -8.635, 0.0], [-9.971, 0.0, 0.0], [-4.986, -2.878, -8.962]], "the_16_nearest_atoms_from_the_guest_by_charge_Å": {"+2": [["O", 0.73, -1.41, -0.87], ["O", 0.86, 1.34, -0.87], ["O", -1.59, 0.08, -0.87], ["O", -0.74, 1.25, 1.25], ["O", -0.71, -1.27, 1.25], ["O", 1.45, 0.01, 1.25], ["Ga", 0.0, 0.0, 2.85], ["Ga", -2.53, 1.47, 0.47], ["Ga", 0.0, -2.94, 0.47], ["Ga", 2.55, 1.46, 0.47], ["O", -1.49, -2.88, -0.95], ["O", 3.24, 0.15, -0.95], ["O", -1.75, 2.73, -0.95], ["Ga", -2.48, -1.47, -1.79], ["Ga", -0.03, 2.88, -1.79], ["Ga", 2.51, -1.42, -1.79]], "0": [["O", 1.05, 1.55, -0.82], ["O", -1.87, 0.14, -0.82], ["O", 0.82, -1.69, -0.82], ["O", -0.81, 1.34, 1.51], ["O", -0.75, -1.38, 1.51], ["O", 1.57, 0.03, 1.52], ["Ga", 0.0, 0.0, 2.88], ["Ga", -2.53, 1.45, 0.63], ["Ga", 0.01, -2.92, 0.63], ["Ga", 2.52, 1.46, 0.63], ["O", 3.24, 0.13, -0.78], ["Ga", -0.01, 2.91, -1.63], ["O", -1.73, 2.74, -0.79], ["Ga", -2.52, -1.47, -1.63], ["Ga", 2.53, -1.45, -1.63], ["O", -1.51, -2.88, -0.78]]}}}, "notes": {"on all the methods": ["Charges from +2 to 0 were calculated, in a supercell of 80 atoms whose images lie 10.0 Å apart. There, at one mean-value k-point, away from Γ, VASP relaxed 25 defect structures with PBEsol, and then, with r²SCAN, the best at each charge that the defect held. A relaxation stops, often at its first step in the second functional, once it is predicted to gain under 4 meV more in the first or 8 meV in the second (16 after its first step), and that gain is counted. One that runs out of steps may have up to 50 meV left. The size correction (after Kumagai and Oba) uses a static permittivity of 12.3 to 18.1 by axis. Of the structures in PBEsol, 12 began from random distortions, at charges of +2, +1 and 0. Where PBEsol left other forms near the best there, the lowest few were relaxed in r²SCAN too. That stage found no clearly lower state that is counted.", "No run was made at a negative charge, since the search stops where PBEsol shows no level of the defect's own for more electrons, so such a state isn't ruled out.", "Only the nearest neighbours are listed, so longer bonds may be left out.", "Every value leaves out spin–orbit coupling, which in r²SCAN hardly changes the host's gap.", "The host was relaxed with its symmetry kept. On a coarser k-mesh that both codes took, VASP's gap with the supercell's PAW files differs from our DFT code's in HSE06 by −0.019 eV (−0.4%), and in DD-RSH-CAM by −0.041 eV (−0.7%). The conduction-band bottom is set by our DFT code's gap, so depths below it from VASP's cells would change by as much against VASP's own.", "DD-RSH-CAM's share of exact exchange comes from the electronic permittivity in r²SCAN, and wasn't made self-consistent. Fitted to the screening in the random-phase approximation on r²SCAN's bands, its inverse range is 1.53 Å⁻¹.", "The search can still miss a lower structure. In 91 settled defects of a random sample, twelve further random starting structures at each charge that they held lowered the least energy at some Fermi level by over 0.1 eV in 11, in r²SCAN's first supercell. The median of those falls was 0.4 eV (17% of the gap), and the largest 1.9 eV. Counting unstable charges too, 27 of 424 states fell by over 0.1 eV. This record's values include no such further random structures.", "To scale any error here, 0.1 eV is 2.2% of this crystal's gap in HSE06. The tests and other runs of ours that the methods' notes cite mostly used earlier builds of the programs."], "on r²SCAN": ["Aligned by the mean electrostatic potential, HSE06's valence-band top lies 0.80 eV below r²SCAN's, and its conduction-band bottom 0.29 eV above r²SCAN's, whose gap is 3.54 eV with the supercell's settings. Unless it is said below, a deep level stays put while those edges move, so its depth changes by that edge's shift.", "With r²SCAN, VASP also relaxed the states that are stable or nearly so in a larger supercell, of 190 atoms whose images lie 13.3 Å apart, and corrected them likewise. That changed their energies by −0.02 eV at +2, −0.02 eV at +1 and −0.04 eV at 0. The results include those changes, while the structures and the relaxation that follows a capture are the first cell's. Any other charge takes the change of the nearest one that was repeated. Counting from the valence-band top, the first cell alone gave (+2/0) at 3.45 eV.", "The level (+2/0) takes more than one electron at once (negative U), and there the charge +1 lies 0.30 eV higher.", "At a charge of +2, it has 6 O at 1.81 to 1.92 Å, where Ga had 6 O at 1.93 to 2.07 Å. At a charge of 0, it has 6 O at 2.05 to 2.18 Å, where Ga had 6 O at 1.93 to 2.07 Å.", "At a charge of 0 the defect can capture a hole from the valence-band top, which frees 3.14 eV. The atoms then move, by 1.6 amu^½ Å in mass-weighted distance, and give 1.12 eV to phonons, so the emission peaks at 2.01 eV. Of that relaxation, 0.35 eV is the correction for the cell's size, mostly for the ions' polarisation beyond it. The motion and its forces are only those within the cell. By the forces that set off that motion, the phonons' mean energy is 65 meV, and so the Huang–Rhys factor is 17. That makes the band 0.64 eV wide at half its height in the cold, and 0.69 eV at 300 K. The two states' parabolas cross 0.90 eV up, which is the classical barrier to capture without light. Any error in HSE06's gap passes into these energies. This capture is at the level (+1/0), 3.14 eV above the valence-band top and 1.50 eV below the conduction-band bottom. That isn't among the levels above, since the state at a charge of +1 misses being stable by 0.30 eV where it comes nearest. In that state, with one unpaired electron and 63% of the atoms' spin on one As and three O, it has 6 O at 1.93 to 2.05 Å, where Ga had 6 O at 1.93 to 2.07 Å. Stiff modes rule the phonons' mean energy, so the Huang–Rhys factor is a lower bound. The hole is taken from its band's edge, though by this method it first traps itself in this crystal, by 0.56 eV, which would lower the zero-phonon line by as much. In our tests of an earlier version of this method in GaN, emission peaks were 0.15 to 0.9 eV too low, or 4 to 26% of its gap.", "O₂ is taken as no richer than at 1000 K and 1 bar, and all else is at 0 K. With the Fermi level less than 2.35 eV above the valence-band top its energy is below zero, so it would form until it had pushed the Fermi level back.", "HSE06 often makes so wide a gap too narrow, by a few tenths of an eV or, in the widest, by over 2 eV, so levels may lie further from one edge or both than is given, and one just inside the true gap may be missed. The edges' error also passes into the formation energies of charged states, and of those with a shallow or localised carrier.", "The chemical potentials rest on energies at 0 K in r²SCAN, by our DFT code, of the elements, the host and any competing phases, each relaxed within its symmetry and searched for lower magnetic states in small cells. Those phases were picked from lists of known and predicted crystals by earlier calculations and learned potentials' estimates, so one may have been missed. Unmeasured cells that seem to be only the host with a little of the guest weren't counted.", "The formation energy depends only on the difference between the two chemical potentials, and other pairs may give the same."], "on HSE06": ["Our DFT code then relaxed the perfect cell and three of the defect's structures in HSE06, on the same lattice. The perfect cell's atoms hardly moved. The valence-band top and the gap of 4.64 eV are HSE06's by our DFT code for the crystal's own cell, whose atoms were relaxed likewise, but on a k-mesh and with its symmetry kept. That hardly changed the gap.", "At each structure's end our DFT code searched for a lower electronic state, with the net spin free. The atoms were held in that search, so it can miss a state that is lower only once they have moved. For the states that count it found none more than 0.03 eV lower.", "With r²SCAN, VASP also relaxed the states that are stable or nearly so in a larger supercell, of 190 atoms whose images lie 13.3 Å apart, and corrected them likewise. That changed their energies by −0.02 eV at +2, −0.02 eV at +1 and −0.04 eV at 0. HSE06 wasn't run in that cell, and its energies at those charges are given the same changes. Any other charge takes the change of the nearest one that was repeated.", "As the Fermi level rises through the gap, the defect's charge goes from +2 to 0. (+2/0) lies 3.50 eV above the valence-band top and 1.14 eV below the conduction-band bottom. It takes more than one electron at once (negative U), and there the charge +1 lies 0.39 eV higher. No negative state was found to be stable in the gap.", "Counting from the valence-band top, the study from r²SCAN's energies, in the same gap, has (+2/0) at 3.44 eV.", "At a charge of +2, it has 6 O at 1.80 to 1.91 Å, where Ga had 6 O at 1.93 to 2.07 Å. At a charge of 0, it has 6 O at 2.04 to 2.17 Å, where Ga had 6 O at 1.93 to 2.07 Å.", "The defect's own relaxation in HSE06 gained 0.02 eV at +2, 0.01 eV at +1 and 0.01 eV at 0.", "The following capture's numbers are only for information, and aren't settled, since one of its two states isn't counted as stable. At a charge of 0 the defect can capture a hole from the valence-band top, which frees 3.11 eV. The atoms then move, by 1.6 amu^½ Å in mass-weighted distance, and give 1.21 eV to phonons, so the emission peaks at 1.90 eV. Of that relaxation, 0.38 eV is the correction for the cell's size, mostly for the ions' polarisation beyond it. The motion and its forces are only those within the cell. By the forces that set off that motion, the phonons' mean energy is 67 meV, and so the Huang–Rhys factor is 18. That makes the band 0.67 eV wide at half its height in the cold, and 0.72 eV at 300 K. The two states' parabolas cross 0.75 eV up, which is the classical barrier to capture without light. Any error in HSE06's gap passes into these energies. This capture is at the level (+1/0), 3.11 eV above the valence-band top and 1.53 eV below the conduction-band bottom. That isn't among the levels above, since the state at a charge of +1 misses being stable by 0.39 eV where it comes nearest. In that state, with one unpaired electron and 61% of the atoms' spin on one As and three O, it has 6 O at 1.93 to 2.05 Å, where Ga had 6 O at 1.93 to 2.07 Å.", "HSE06 often makes so wide a gap too narrow, by a few tenths of an eV or, in the widest, by over 2 eV, so levels may lie further from one edge or both than is given, and one just inside the true gap may be missed."], "on DD-RSH-CAM": ["Our DFT code then relaxed the perfect cell and three of the defect's structures in DD-RSH-CAM, on the same lattice. The perfect cell's atoms moved by up to 0.01 Å, which gained 0.00 eV, and the defect's structures were given the same moves beforehand. The valence-band top and the gap of 5.89 eV are DD-RSH-CAM's by our DFT code for the crystal's own cell, whose atoms were relaxed likewise, but on a k-mesh and with its symmetry kept. That hardly changed the gap. DD-RSH-CAM's share of exact exchange falls from 100% at short range to 25% at long range, which is the inverse of the crystal's electronic permittivity, and is half way between at 0.3 Å.", "At each structure's end our DFT code searched for a lower electronic state, with the net spin free. The atoms were held in that search, so it can miss a state that is lower only once they have moved. For the states that count it found none more than 0.03 eV lower.", "With r²SCAN, VASP also relaxed the states that are stable or nearly so in a larger supercell, of 190 atoms whose images lie 13.3 Å apart, and corrected them likewise. That changed their energies by −0.02 eV at +2, −0.02 eV at +1 and −0.04 eV at 0. DD-RSH-CAM wasn't run in that cell, and its energies at those charges are given the same changes. Any other charge takes the change of the nearest one that was repeated.", "As the Fermi level rises through the gap, the defect's charge goes from +2 to 0. (+2/0) lies 4.56 eV above the valence-band top and 1.34 eV below the conduction-band bottom. It takes more than one electron at once (negative U), and there the charge +1 lies 0.50 eV higher. No negative state was found to be stable in the gap.", "Counting from the valence-band top, the study from r²SCAN's energies, in HSE06's gap of 4.6 eV, has (+2/0) at 3.44 eV. That puts (+2/0) 1.20 eV below HSE06's conduction-band bottom.", "At a charge of +2, it has 6 O at 1.79 to 1.89 Å, where Ga had 6 O at 1.93 to 2.07 Å. At a charge of 0, it has 6 O at 2.04 to 2.17 Å, where Ga had 6 O at 1.93 to 2.07 Å.", "The defect's own relaxation in DD-RSH-CAM gained 0.06 eV at +2, 0.01 eV at +1 and 0.01 eV at 0.", "In our tests on oxides of Zn, Cd or main-group metals, DD-RSH-CAM's gap was usually wider than the measured one, in nine of them by 0.7 eV on average. So this gap may be too wide, and levels may lie nearer one edge or both than is given."]}, "run_times": ["HSE06 single point, with a search for lower states, in our DFT code (80 atoms): 212 s on 8 vCPUs (AMD EPYC).", "HSE06 relaxation, with a search for lower states, in our DFT code (80 atoms): 111 s on 8 vCPUs (AMD EPYC).", "HSE06 band edges of the host in our DFT code (10 atoms): 11 s on 16 vCPUs (AMD EPYC).", "HSE06 relaxation of the host's own cell in our DFT code (10 atoms): 19 s on 8 vCPUs (AMD EPYC).", "HSE06 relaxation, with a search for lower states, in our DFT code, 3 runs (80 atoms): 14 to 28 s each on one H200.", "DD-RSH-CAM single point, with a search for lower states, in our DFT code (80 atoms): 341 s on 8 vCPUs (AMD EPYC).", "DD-RSH-CAM relaxation, with a search for lower states, in our DFT code (80 atoms): 235 s on 8 vCPUs (AMD EPYC).", "DD-RSH-CAM band edges of the host in our DFT code (10 atoms): 16 s on 16 vCPUs (AMD EPYC).", "DD-RSH-CAM relaxation of the host's own cell in our DFT code (10 atoms): 51 s on 8 vCPUs (AMD EPYC).", "DD-RSH-CAM band edges of the host in our DFT code (10 atoms): 34 s on 8 vCPUs (AMD EPYC).", "DD-RSH-CAM relaxation, with a search for lower states, in our DFT code, 3 runs (80 atoms): 23 to 27 s each on one H200.", "HSE06 single point, with a search for lower states, in our DFT code (80 atoms): 16 s on one H200.", "HSE06 single point of a reference in our DFT code, 2 runs (2 to 4 atoms): 37 to 57 s each on 8 vCPUs (AMD EPYC).", "r²SCAN single point, with a search for lower states, in our DFT code, 3 runs (80 atoms): 33 to 93 s each on 8 vCPUs (AMD EPYC, Intel Xeon).", "r²SCAN single point of a reference in our DFT code, 2 runs (2 to 4 atoms): 4 to 6 s each on 8 vCPUs (AMD EPYC).", "G₀W₀ of the host in our DFT code (10 atoms): 5 s on 16 vCPUs (AMD EPYC).", "G₀W₀ of a doped supercell in our DFT code, 2 runs (80 atoms): 132 to 138 s each on 16 vCPUs (AMD EPYC)."]}